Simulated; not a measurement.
{"formula": "La3NiAl3Sn2", "space_group": "P-62m", "property": "relaxed structure and formation energy", "method": {"name": "r²SCAN", "program": "dft", "known_error": "On alloys and other crystals with few anions or none in our tests, it missed measured formation enthalpies by 0.05 eV per atom and volumes by 1.5% on average. Its competing phases and elements may have used any of our builds. Put on one zero, their energies agreed within 0.13 meV per atom in nine of ten, but about one magnetic run in fifty ended in another state."}, "notes": ["The values with spin–orbit coupling rest on a further run, with no atom moved. All the others leave it out.", "The hull is built from a list of measured and predicted phases of these elements, in the same method. Most of those were relaxed by a learned potential and then loosely by DFT, which in a few left the potential's cell as it was.", "In our tests the cohesive energies of 22 transition metals missed by 0.4 eV per atom on average, and a compound carries its elements' errors in proportion.", "The states at the Fermi level are averaged over about 0.1 eV.", "The formation energy is relative to double hcp La, ferromagnetic fcc Ni, fcc Al and grey Sn.", "Our list of phases has no other structure of this formula, so none was compared.", "r²SCAN puts grey tin, the reference for Sn, about 0.1 eV per atom too far below white tin, the metal (against the real difference in Mehl et al., arXiv:2010.07168). So a metal's formation energy can be about 0.1 eV too high for each Sn atom, as our fit to measured intermetallics also finds, with a wide scatter. That changes its energy above the hull only where elemental Sn is a competing phase."], "structure": {"cell": {"a": 7.535, "c": 4.502}, "sites": [["La", "3f", 0.3835, 0, 0], ["Ni", "1a", 0, 0, 0], ["Al", "3g", 0.7891, 0, 0.5], ["Sn", "2d", "1/3", "2/3", 0.5]], "relaxed_in": "r²SCAN", "before_relaxation": {"source": "a guess, made by putting other elements into a known structure and scaling its cell", "space_group": "P-62m", "cell": {"a": 7.493, "c": 4.577}, "sites": [["La", "3f", 0.4081, 0, 0], ["Ni", "1a", 0, 0, 0], ["Al", "3g", 0.765, 0, 0.5], ["Sn", "2d", "1/3", "2/3", 0.5]]}}, "values": {"formation_energy_eV_per_atom": -0.642, "energy_above_hull_meV_per_atom": 122, "cohesive_energy_eV_per_atom": 4.39, "band_gap_eV": 0.0, "states_at_fermi_level_per_eV_per_atom": 0.61, "unenhanced_sommerfeld_coefficient_mJ_per_K2_per_mol_of_atoms": 1.43, "density_g_per_cm3": 5.95, "volume_Å3_per_atom": 24.6, "magnetic_order": "none", "formation_energy_with_spin_orbit_eV_per_atom": -0.645, "band_gap_with_spin_orbit_eV": 0.0, "states_at_fermi_level_with_spin_orbit_per_eV_per_atom": 0.6, "dimensions_of_bonding": 3, "is_polar": false, "nearest_neighbours_Å": {"Al–Al": 2.75, "Ni–Al": 2.76, "La–Ni": 2.89, "Al–Sn": 3.08}, "neighbours": {"La": "1 Ni at 2.89 Å, 4 Sn at 3.25 Å and 4 Al at 3.37 Å", "Ni": "6 Al at 2.76 Å and 3 La at 2.89 Å", "Al": "2 Al at 2.75 Å, 2 Ni at 2.76 Å, 2 Sn at 3.08 Å and 4 La at 3.37 Å", "Sn": "3 Al at 3.08 Å and 6 La at 3.25 Å"}, "lowest_mixture_of_other_formulas": [{"formula": "LaNi2Al5", "space_group": "Immm", "share_of_atoms": 0.444, "formation_energy_eV_per_atom": -0.636, "structure_is_from": "the Materials Project"}, {"formula": "La5Sn4", "space_group": "Pnma", "share_of_atoms": 0.25, "formation_energy_eV_per_atom": -0.928, "structure_is_from": "the Materials Project"}, {"formula": "LaSn", "space_group": "Cmcm", "share_of_atoms": 0.222, "formation_energy_eV_per_atom": -0.919, "structure_is_from": "the Materials Project"}, {"formula": "LaAl2", "space_group": "Fd-3m", "share_of_atoms": 0.083, "formation_energy_eV_per_atom": -0.541, "structure_is_from": "the Materials Project"}], "energy_above_that_mixture_meV_per_atom": 122}, "notes_on_the_results": {"notes": ["DFT reaches this structure both by itself and after a learned potential has taken the relaxation's first steps. No distortion of lower symmetry was looked for, except any that an order of spins or orbitals brings, so the crystal may be unstable against one.", "No lower state came from starting with parallel or opposed spins. The first, coarse run had moments, which died in the relaxation."]}, "run_times": {"relaxation_and_ground_state": ["The learned potential PET-OMat, first guess at the structure, which DFT may not use (9 atoms): 13 s on 4 vCPUs (AMD EPYC).", "r²SCAN single point, 18 runs: from 5 s (9 atoms, 200 k-points, light settings) to 87 s (9 atoms, 539 k-points, spin-polarised) on 4 vCPUs (AMD EPYC), summing to 7.8 min.", "r²SCAN single point, 4 runs (18 atoms, 144 k-points, spin-polarised, light settings): 19 to 34 s each on 16 vCPUs (AMD EPYC), summing to 1.9 min.", "r²SCAN relaxation, 4 runs (9 atoms, spin-polarised, 4 steps): from 18 s to 23 s (both of those: 200 k-points) on 16 vCPUs (AMD EPYC), summing to 85 s.", "r²SCAN relaxation, 2 runs (9 atoms, 96 k-points, spin-polarised, 5 steps): 41 to 43 s each on 4 vCPUs (AMD EPYC).", "r²SCAN single point with band energies (9 atoms, 243 k-points, bands at 116 k-points): 13 s on 16 vCPUs (AMD EPYC).", "r²SCAN single point with density of states (9 atoms, 112 k-points, 896-point k-mesh for the density of states): 20 s on 4 vCPUs (AMD EPYC).", "r²SCAN+SOC single point with density of states (9 atoms, 112 k-points, 896-point k-mesh for the density of states): 23 s on 16 vCPUs (AMD EPYC).", "Together these used 1.7 vCPU-hours."]}}